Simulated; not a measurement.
{"formula": "Gd5Si3", "space_group": "P6_3/mcm", "property": "relaxed structure and ground state", "method": {"name": "PBEsol", "program": "dft", "in_general": "The crystal is relaxed with density functional theory in a plane-wave PAW code, using PBEsol, a GGA functional, with spin. DFT starts from a learned potential's guess (PET-MAD or PET-OMat) where that lies near the starting structure, and from the starting structure too where the guess goes far. A few collinear magnetic orders are tried wherever a moment survives, and the relaxation keeps the starting symmetry unless such an order lowers it. All this is at 0 K, for perfectly ordered crystals, without zero-point energy, spin–orbit coupling, a Hubbard U or long-range dispersion forces."}, "structure": {"cell": {"a": 8.492, "c": 6.266}, "sites": [["Gd", "4d", "1/3", "2/3", 0], ["Gd", "6g", 0.2565, 0, 0.25], ["Si", "6g", 0.6118, 0, 0.25]], "relaxed_in": "PBEsol", "starting_structure": "a measured one from the Crystallography Open Database", "before_relaxation": {"space_group": "P6_3/mcm", "cell": {"a": 8.513, "c": 6.421}, "sites": [["Gd", "4d", "1/3", "2/3", 0], ["Gd", "6g", 0.2424, 0, 0.25], ["Si", "6g", 0.6044, 0, 0.25]]}}, "values": {"volume_Å3_per_atom": 24.46, "density_g_per_cm3": 7.39, "formation_energy_eV_per_atom": -0.7, "band_gap_eV": 0.0, "magnetic_order": "ferromagnetic", "net_spin_moment_μB_per_formula_unit": 37.39, "largest_atomic_spin_moment_μB": 7.14}, "measured": ["Measured at an unlisted temperature: a = 8.513 Å and c = 6.421 Å (Journal of Solid State Chemistry 177, 415, 2004; COD 1533596). The relaxed volume is 2.9% smaller. In the measured cell, the relaxed fractional coordinates put every atom within 0.12 Å of its measured place."], "notes_on_the_results": {"notes": ["Relaxed Gd₅Si₃: space group P6_3/mcm, 16 atoms in the primitive cell, 24.46 Å³ per atom, 7.39 g/cm³", "Neighbours: Gd1 has 6 Si at 3.06 Å and 8 Gd (2 at 3.13 and 6 at 3.57 Å). Gd2 has 5 Si (2 at 2.90, 1 at 3.02 and 2 at 3.33 Å) and 10 Gd (4 at 3.57, 2 at 3.77 and 4 at 3.82 Å). Si has 9 Gd at 2.90 to 3.33 Å. The shortest Si–Si distance is 3.66 Å.", "Formation energy: −0.700 eV per atom, from hcp Gd (space group P6_3/mmc, antiferromagnetic in PBEsol, unlike the real metal) and Si (space group Fd-3m).", "Magnetism: ferromagnetic, with a net moment of 37.39 μB per formula unit (μ₀M = 2.227 T). The moments within atomic spheres, whose radii are about 0.4 of each atom's shortest bond and so grow with it, are Gd1 7.14, Gd2 7.11, Si −0.06 μB.", "This is the lowest state found from ten collinear starts. On the structure relaxed from parallel spins, rougher runs with fewer k-points give the states these energies in meV per Gd, by the share of pairs that are opposed: parallel, 0; all of Gd1–Gd1 at 3.13 Å, half of Gd1–Gd2 at 3.57 Å and none of Gd2–Gd2 at 3.82 Å, +25; half of Gd1–Gd1 at 3.13 Å, 1/4 of Gd1–Gd2 at 3.57 Å and half of Gd2–Gd2 at 3.82 Å, +33. With each relaxed and with the full k-points, the best other state lies 23 meV per Gd higher. The list leaves out further states, from +36 up.", "Band gap (PBEsol): none, so it is a metal. The density of states at the Fermi level, averaged over about 0.1 eV, is 0.66 per eV per atom. Its spin polarisation is 19%, in favour of the majority spin."]}, "run_times": {"this_calculation": ["PBEsol single point, 8 runs (16 atoms, spin-polarised): from 16 s (36 k-points) to 37 s (150 k-points, light settings) on 4 vCPUs (AMD EPYC), summing to 3.6 min.", "PBEsol single point, 6 runs (spin-polarised): from 17 s (16 atoms, 288 k-points) to 72 s (32 atoms, 108 k-points, light settings) on 16 vCPUs, summing to 3.4 min.", "PBEsol relaxation, 2 runs (16 atoms, spin-polarised, 5 steps): 18 s (150 k-points) and 62 s (288 k-points) on 16 vCPUs (AMD EPYC).", "PBEsol single point with band energies (16 atoms, 288 k-points, bands at 78 k-points, spin-polarised): 46 s on 16 vCPUs (AMD EPYC).", "Together these used 1.7 vCPU-hours."]}}